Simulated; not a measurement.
{"formula": "SrZnF4", "space_group": "I4/mcm", "property": "spin–orbit splittings at the band edges", "method": {"name": "r²SCAN with spin–orbit coupling", "program": "dft", "known_error": "In our tests on 11 semiconductors with no atom heavier than tellurium, r²SCAN's split-off energies were typically 5% under the measured ones (in Carrier and Wei, arXiv:cond-mat/0403409), while its gaps are usually too narrow, and its spin splittings have had only one test against measurement (Sakano et al., arXiv:1205.3005)."}, "notes": ["The bands, and so the gap, were made self-consistent with spin–orbit coupling, with no atom moved.", "The crystal has an inversion, which with time reversal keeps every level twofold, so no band's spins are split.", "Coordinates of k are in the reciprocal axes of the conventional cell.", "The remaining notes are on the crystal's structure and ground state.", "The gap of a halide in r²SCAN is typically 25 to 35% too narrow, by our tests."], "caution": "The crystal's structure or ground state is in some doubt; see the notes after the results.", "values": {"r²SCAN_gap_without_the_coupling_eV": 5.15, "r²SCAN_gap_with_the_coupling_eV": 5.15, "valence_top_at": "zone-boundary point k = (0.5, 0.5, 0)", "conduction_bottom_at": "Γ", "valence_spin_splitting_meV": 0, "valence_spin_splitting_coefficient_α_eV_Å": 0, "conduction_spin_splitting_meV": 0, "conduction_spin_splitting_coefficient_α_eV_Å": 0}, "structure": {"cell": {"a": 5.607, "c": 10.841}, "sites": [["Sr", "4a", 0, 0, 0.25], ["Zn", "4d", 0, 0.5, 0], ["F", "16l", 0.1802, 0.6802, 0.1223]], "relaxed_in": "r²SCAN", "starting_structure": "a calculated one from the Open Quantum Materials Database"}, "ground_state": {"method": "r²SCAN", "program": "dft", "energy_above_hull_meV_per_atom": 59, "magnetic_order": "none"}, "notes_on_the_results": {"notes": ["Without the coupling, neither edge is a threefold level that lies clear of the other bands, so no split-off energy is given.", "The remaining notes are on the crystal's structure and ground state.", "Another structure of this formula, one built by analogy with a form of BaZnF₄, in space group Cmc2_1, lies 44 meV per atom below the crystal.", "Another structure of this formula, a measured one (COD 1529059) in space group I4_1/a, lies 42 meV per atom below the crystal."]}, "run_times": {"this_property": ["r²SCAN+SOC single point with band energies (12 atoms, 75 k-points, with a search for the band edges over many further k-points): 14 s on 16 vCPUs (Intel Xeon)."]}}